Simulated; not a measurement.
{"formula": "NaTlHgF6", "space_group": "P4_2nm", "property": "Bader charges", "method": {"name": "r²SCAN, with Bader's analysis of the density", "program": "our DFT code", "known_error": "In our tests on over 100 crystals, our DFT code's and VASP's mean charges of an element differed by 0.01 e in the median, and by about 0.3 e at most, in perchlorates, where our DFT code's match a calculation with all the electrons."}, "notes": ["A Bader charge is not an oxidation state: in a salt it's usually smaller, and in an alloy it also counts how the atoms share the space.", "Our own script averages the atoms' charges, and gives any maximum of the density on a bond between two like atoms of a non-metal or metalloid to those atoms.", "The values leave out spin–orbit coupling.", "The remaining notes are on the crystal's structure and ground state.", "The gap of a halide in r²SCAN is typically 25 to 35% too narrow, by our tests.", "With spin–orbit coupling a gap in r²SCAN is usually too narrow, so it needn't be nearer the real one than the gap without."], "structure": {"cell": {"a": 5.143, "c": 10.678}, "sites": [["Na", "2a", 0, 0, 0], ["Tl", "2a", 0, 0, 0.3343], ["Hg", "2a", 0, 0, 0.666], ["F", "4c", 0.1888, 0.1888, 0.1751], ["F", "4c", 0.1912, 0.1912, 0.4914], ["F", "4c", 0.2019, 0.2019, 0.8343]], "relaxed_in": "r²SCAN", "starting_structure": "a calculated one from the Alexandria database"}, "values": {"mean_charges_e": {"Na": 0.91, "Tl": 1.95, "Hg": 1.37, "F": -0.7}, "mean_basin_volumes_Å3": {"Na": 8.2, "Tl": 15.4, "Hg": 18.8, "F": 16.5}}, "ground_state": {"method": "r²SCAN", "program": "our DFT code", "energy_above_hull_meV_per_atom": 29, "magnetic_order": "none"}, "run_times": {"this_property": ["Our DFT code, r²SCAN single point with Bader charges (18 atoms, 128 k-points): 38 s on 4 vCPUs (Intel Xeon)."]}}